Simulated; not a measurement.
{"formula": "RbSnSb", "space_group": "R3m", "property": "refractive index and optical absorption", "method": {"name": "r²SCAN+rVV10 by independent particles, moved to HSE06's gap, without excitons, local fields, phonons or spin–orbit coupling", "program": "dft", "known_error": "In our tests on 54 crystals with direct gaps over 1.2 eV, it missed the refractive index measured below the gap by 3% on average, while Abbe numbers were about a quarter too high, and absorption near the edge was often only half the measured."}, "notes": ["If p, d or f levels of Sb form a band edge, spin–orbit coupling mixes them, which can shrink the spread between polarisations.", "Coordinates of k are in the reciprocal axes of the conventional cell.", "The remaining notes are on the crystal's structure and ground state.", "Without spin–orbit coupling, a narrow gap in r²SCAN+rVV10 of a compound of Sb, Te, Hg or Tl can be too wide as well as too narrow.", "With spin–orbit coupling a gap in r²SCAN+rVV10 is usually too narrow, so it needn't be nearer the real one than the gap without."], "caution": "Some of these results are doubtful; see the notes after them.", "values": {"refractive_index_at_long_wavelengths": 3.16, "electronic_permittivity": 10.0, "refractive_index_at_589_nm": 4.03, "refractive_index_at_589_nm_by_polarisation": {"across c": 4.43, "along c": 3.07}, "birefringence_at_long_wavelengths": 0.496, "birefringence_at_589_nm": 1.364, "abbe_number": null, "onset_of_direct_absorption_at_1_per_μm_eV": 1.36, "onset_above_band_gap_eV": 0.53, "onset_of_direct_absorption_at_10_per_μm_eV": 1.91, "direct_absorption_at_589_nm_per_μm": 20, "efficiency_of_an_ideal_solar_cell_0.5_μm_thick_by_direct_absorption_percent": 20.5}, "structure": {"cell": {"a": 4.394, "c": 20.647}, "sites": [["Rb", "3a", 0, 0, 0], ["Sn", "3a", 0, 0, 0.1996], ["Sb", "3a", 0, 0, 0.7974]], "relaxed_in": "r²SCAN+rVV10", "starting_structure": "a calculated one from the Alexandria database"}, "ground_state": {"method": "r²SCAN+rVV10", "program": "dft", "energy_above_hull_meV_per_atom": 0, "magnetic_order": "none"}, "notes_on_the_results": {"notes": ["Every transition is moved up by 0.17 eV, which makes the least direct gap 0.83 eV, as in HSE06. That is also its band gap.", "The transition across r²SCAN+rVV10's least direct gap, at the zone-boundary point k = (0, 0, 1.5), is allowed: its Kane energy 2|p|²/m is 1.79 eV, as a mean over polarisations (0.00 across c and 5.4 along c).", "Direct absorption that is under 1 per μm, but can still matter in a thick piece, begins at the least direct gap of 0.83 eV.", "Some polarisation reaches 1 per μm at 0.89 eV, and at 1.41 eV all of them do, a spread of 0.52 eV. By axis, it is first reached at 1.41 eV across c and 0.89 eV along c.", "Up to 8 eV, the mean ε₂, smoothed by 0.1 eV, has a peak of 17 at 3.0 eV.", "Light of 589 nm lies above the direct gap, so the index there is the real part of a complex one, which we haven't tested and which can change fast with the wavelength. The mean index rises by 0.3558 from 656 to 486 nm, for an Abbe number of 8.5, which doesn't count, since the crystal absorbs at or near those wavelengths.", "Sunlight (AM1.5G) offers 53.0 mA/cm² above the band gap of 0.83 eV, of which a film 500 nm thick on a mirror, with no reflection at its front, absorbs 41.7. With only the radiative loss of a perfect absorber with that gap, a film's efficiency would be 20.5%.", "Spin–orbit coupling, which is left out, narrows the least direct gap by 0.12 eV, and may move the onsets by as much.", "The onsets share the error of HSE06's gap. In our tests on 27 semiconductors to which it gave under 1 eV, HSE06 missed the measured gap by 0.2 eV on average."]}, "run_times": {"this_property": ["HSE06 single point with band energies (3 atoms, 196 k-points, bands at 5 k-points): 23 s on 16 vCPUs (Intel Xeon).", "r²SCAN+rVV10 single point with independent-particle optics (3 atoms, 256 k-points, 40 bands, k·p interpolation between the k-points): 27 s on 4 vCPUs (Intel Xeon).", "r²SCAN+rVV10 single point with independent-particle optics (3 atoms, 256 k-points, 1 k-point for the optics, 7 empty bands): 27 s on 4 vCPUs (Intel Xeon).", "Together these used 9.7 vCPU-minutes."]}}